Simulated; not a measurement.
{"formula": "ZnFeIrO6", "space_group": "P-31c", "property": "Bader charges", "method": {"name": "r²SCAN+U (U = 2.5 eV on Fe), with Bader's analysis of the density", "program": "our DFT code", "known_error": "In our tests on over 100 crystals, our DFT code's and VASP's mean charges of an element differed by 0.01 e in the median, and by about 0.3 e at most, in perchlorates, where our DFT code's match a calculation with all the electrons."}, "notes": ["A Bader charge is not an oxidation state: in a salt it's usually smaller, and in an alloy it also counts how the atoms share the space.", "Our own script averages the atoms' charges, and gives any maximum of the density on a bond between two like atoms of a non-metal or metalloid to those atoms.", "The values leave out spin–orbit coupling.", "The remaining notes are on the crystal's structure and ground state.", "The magnetic orders were compared without spin–orbit coupling, which is strong on Ir, and can change which is lowest.", "r²SCAN+U can choose the wrong magnetic order, or give one to a crystal that really has none."], "caution": "The crystal's structure or ground state is in some doubt; see the notes after the results.", "structure": {"cell": {"a": 5.008, "c": 8.799}, "sites": [["Zn", "2b", 0, 0, 0], ["Fe", "2c", "1/3", "2/3", 0.25], ["Ir", "2d", "2/3", "1/3", 0.25], ["O", "12i", 0.0035, 0.3527, 0.6318]], "relaxed_in": "r²SCAN+U (U = 2.5 eV on Fe)", "starting_structure": "a calculated one from the Alexandria database"}, "values": {"mean_charges_e": {"Zn": 1.47, "Fe": 1.96, "Ir": 2.28, "O": -0.95}, "mean_basin_volumes_Å3": {"Zn": 8.9, "Fe": 6.9, "Ir": 10.5, "O": 11.5}}, "ground_state": {"method": "r²SCAN+U", "program": "our DFT code", "energy_above_hull_meV_per_atom": 120, "magnetic_order": "antiferromagnetic", "kind_of_order_is_decided_in_this_method": false}, "notes_on_the_results": {"notes": ["The remaining notes are on the crystal's structure and ground state.", "The magnetic order is undecided, since the states that were compared may fill their orbitals differently.", "In its magnetic order, a distortion strains the crystal by up to 1.7% and shifts atoms by up to 0.08 Å, which is averaged out in the structure that is given.", "The ground state's band edges weren't searched for again with spin–orbit coupling, so its gap with that may be too wide.", "The crystal has moments on Ir, which has no U, and in our tests on such compounds so narrow a gap in r²SCAN+U was typically a seventh of HSE06's."]}, "run_times": {"this_property": ["Our DFT code, r²SCAN+U single point with Bader charges (36 atoms, 192 k-points, spin-polarised): 85 s on 16 vCPUs (AMD EPYC)."]}}